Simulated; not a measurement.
{"material": "amorphous Al₅₀Y₅₀ oxide", "nominal_atomic_percent": {"Al": 20.0, "O": 60.0, "Y": 20.0}, "how_its_cells_were_made": "The learned potential PET-MAD-S 1.6 cooled 6 melts of about 100 atoms (starting temperature 3400 to 4000 K) at 74 to 88 K/ps, with its pressure corrected to DFT's, to 45% of their starting temperature, and then to 300 K in a few ps. VASP, in r²SCAN+rVV10 without spin, then relaxed each glass's atoms and volume at 0 K. Springs kept the hot anions from pairing. So fast a quench leaves more disorder than a real glass has, and the composition may really crystallise or unmix.", "cell": "Number 2 of 6. One cell's values scatter about the glass's.", "atoms_in_the_cell": {"Al": 20, "O": 60, "Y": 20}, "structure": {"method": "A learned potential's quench, last relaxed in r²SCAN+rVV10 by our DFT code.", "cubic_cell_side_angstrom": 10.766, "positions_angstrom": {"Al": [[0.27, 2.84, 4.71], [6.05, 1.38, 3.1], [3.96, 9.26, 6.39], [3.66, 2.59, 1.37], [6.04, 8.9, 3.58], [6.47, 2.54, 0.34], [5.81, 5.65, 3.59], [5.31, 0.76, 5.8], [7.11, 7.56, 0.41], [9.05, 8.95, 4.74], [6.42, 7.79, 6.03], [1.19, 4.8, 6.53], [10.69, 6.28, 4.25], [7.25, 4.07, 8.55], [7.89, 6.93, 8.09], [1.89, 5.46, 9.64], [8.39, 6.53, 2.74], [1.71, 2.16, 9.97], [2.12, 2.21, 6.78], [4.13, 7.29, 1.58]], "O": [[6.81, 2.55, 2.05], [7.4, 3.83, 10.32], [0.26, 2.57, 2.86], [5.27, 7.62, 0.2], [7.33, 9.13, 4.99], [2.36, 8.96, 5.82], [10.41, 5.8, 5.92], [4.4, 8.55, 2.82], [1.79, 10.14, 2.59], [0.41, 3.11, 6.63], [5.78, 7.25, 4.39], [10.07, 5.43, 2.82], [6.3, 0.74, 7.25], [1.43, 8.77, 8.8], [7.51, 5.14, 3.54], [9.67, 10.16, 3.57], [1.26, 4.41, 4.48], [7.24, 8.05, 2.32], [3.03, 3.79, 2.36], [0.9, 6.26, 0.16], [2.93, 8.51, 0.68], [4.65, 10.51, 10.3], [8.6, 5.17, 8.18], [4.65, 7.65, 6.63], [2.44, 1.75, 8.46], [0.28, 1.16, 10.05], [1.53, 1.53, 5.12], [9.18, 7.32, 4.12], [5.53, 4.17, 8.36], [4.33, 1.6, 2.73], [4.9, 9.96, 5.08], [10.41, 9.5, 0.82], [7.03, 6.5, 9.62], [10.04, 3.78, 0.42], [6.46, 1.59, 4.77], [3.89, 1.66, 6.22], [2.51, 1.44, 0.66], [7.85, 9.08, 10.56], [2.03, 3.85, 10.4], [7.07, 6.19, 6.54], [2.27, 6.29, 6.25], [8.48, 6.48, 0.98], [8.04, 2.88, 7.51], [3.51, 6.12, 9.26], [2.8, 3.87, 6.64], [6.84, 1.31, 9.97], [4.8, 2.99, 0.11], [2.67, 6.49, 2.32], [5.25, 5.8, 1.92], [9.0, 1.29, 1.17], [7.09, 8.45, 7.57], [10.2, 9.27, 6.04], [4.24, 10.06, 7.88], [8.86, 0.23, 8.38], [9.54, 7.57, 8.58], [0.99, 7.64, 3.94], [9.22, 2.8, 4.76], [4.61, 4.97, 4.72], [6.27, 10.49, 2.59], [0.84, 5.45, 8.27]], "Y": [[1.1, 8.05, 1.68], [0.67, 7.63, 7.12], [8.93, 3.33, 2.39], [0.43, 0.77, 1.54], [8.35, 10.04, 1.73], [3.14, 7.14, 4.43], [3.33, 3.23, 4.41], [10.2, 9.54, 9.41], [4.6, 1.41, 8.71], [8.27, 1.12, 6.37], [8.58, 4.61, 5.98], [5.29, 5.32, 10.41], [4.3, 5.45, 7.02], [9.64, 5.67, 10.08], [6.74, 10.06, 8.97], [1.15, 4.58, 1.78], [9.06, 2.03, 9.8], [1.02, 10.13, 4.63], [3.88, 10.33, 1.6], [3.55, 8.59, 9.41]]}}, "density": {"method": "The volume that VASP's r²SCAN+rVV10 gave after the learned potential's quench.", "known_error": "It was 4% from the measured density (root mean square) in 45 oxide glasses and dense films.", "g_per_cm3": 4.36}, "thermal_conductivity": {"method": "Calculated by the harmonic theory of Allen and Feldman, in r²SCAN+rVV10 without spin, by our plane-wave PAW DFT code. That relaxed the cell's atoms again at its volume, to 0.003 eV/Å, and found its force constants by perturbation theory, at 500 eV and Γ. They were interpolated to 4×4×4 wavevectors, with the long-ranged forces of the Born charges. A mode's diffusivity sums its couplings to the others by the heat flux, and we gave that sum's delta function a Gaussian's standard deviation of 1.2 meV, which is four spacings of the lower half of the modes. The modes have Bose–Einstein statistics, and the structure is frozen at every temperature. Anharmonicity, the long free paths of sound waves, any electrons' heat and a film's interfaces are left out.", "known_error": "It usually reads low, and it failed its check on films. For about 55 bulk oxide glasses at room temperature, it gave a median 0.8 of the measured value, and 0.65 to 1.1 for eight in ten. About a quarter of those were measured as diffusivities, which we multiplied by our own heat capacities. For 19 oxide and nitride films the median was 0.8 too, but that range was 0.5 to 1.6, and it predicted the changes between one laboratory's films no better than assuming none. In–Zn and In–Ga–Zn oxides read 0.45 to 0.75, and no oxide of Hf or Zr could be checked. Other temperatures are nearly unchecked, and the cold values can be much lower still, as Si₃N₄'s was at 100 K.", "at_300_k_w_per_m_k": 0.962, "along_x_y_and_z_at_300_k_w_per_m_k": [0.969, 0.867, 1.05], "by_temperature_w_per_m_k": {"100 K": 0.443, "150 K": 0.641, "200 K": 0.786, "250 K": 0.889, "300 K": 0.962, "400 K": 1.05, "500 K": 1.11, "600 K": 1.14}}, "dielectric_response": {"method": "Perturbation theory in r²SCAN+rVV10 by our DFT code, on a shifted 2×2×2 mesh, with the ions' part from the harmonic modes at Γ. One soft mode can dominate that part in a cell.", "known_error": "These weren't themselves checked against measurements. In 356 oxide cells both constants were a median 2% above those of a method in VASP, whose static constant erred by about 25% against measured oxides. That one was 1.6 to 1.8 times too high for five of nine films with much La or Zr, and only 0.4 to 0.6 of the four highest measured constants, those of Nb₂O₅, SrTa₂O₆, LaLuO₃ and a bismuth borate.", "electronic_dielectric_constant": 3.44, "static_dielectric_constant": 14.1, "mean_born_charges_e": {"Al": 2.72, "O": -2.13, "Y": 3.66}}, "run_times": ["r²SCAN+rVV10 relaxation, perturbation theory with a field and Allen–Feldman sums in our DFT code (100 atoms): 449 s on 16 vCPUs (AMD EPYC)."]}